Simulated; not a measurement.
{"formula": "K2Ce2InS6", "space_group": "C2/m", "property": "electric field gradients and quadrupole couplings", "method": {"name": "r²SCAN+rVV10", "program": "dft", "known_error": "In our tests on 74 crystals, none a known magnet or with a U, 83 quadrupole couplings lay typically 10% from the measured ones, but small ones can be far off, and in four salts with nearly degenerate d orbitals Fe's Mössbauer splittings were mostly 1.6 to 3 times too large."}, "notes": ["The gradients are for atoms at rest. Vzz is the tensor's principal value of largest size. A coupling is the size of eQVzz/h, for the isotope's tabulated quadrupole moment Q (Stone, IAEA, INDC(NDS)-0833, 2021). A site's number counts its element's sites in the structure's order.", "Spin–orbit coupling is left out, which can move the gradients at and beside Ce and In. In our tests it moved some heavy elements' by next to nothing, and Bi's in Bi₂Se₃ by over half.", "The gradients are those of the magnetic state, whose order, uneven filling of the orbitals or slight distortion can give a site a gradient or an asymmetry that the structure's symmetry forbids. Where it makes a site's atoms differ, the largest is given. An NQR line leaves out the hyperfine field of that order, which would split it.", "The remaining notes are on the crystal's structure and ground state.", "r²SCAN leaves the 4f electron of trivalent Ce at the Fermi level, which can make an insulator a metal. A partly filled 4f shell has several states in r²SCAN, and a calculation can end in one that is up to 0.1 eV per atom above the lowest.", "r²SCAN+rVV10 can give a metal moments that are too large, or that the real one lacks, and can choose the wrong order."], "caution": "Some of these results are doubtful; see the notes after them.", "structure": {"cell": {"a": 6.96, "b": 12.03, "c": 7.768, "beta": 107.14}, "sites": [["K", "4g", 0, 0.1671, 0], ["Ce", "4h", 0, 0.3334, 0.5], ["In", "2c", 0, 0, 0.5], ["S", "4i", 0.248, 0, 0.3027], ["S", "8j", 0.2287, 0.1635, 0.701]], "relaxed_in": "r²SCAN+rVV10", "starting_structure": "a calculated one from the Alexandria database"}, "values": {"sites": {"K": {"Vzz_1e21_V_per_m2": -1.75, "asymmetry": 0.04, "isotope": "39K", "quadrupole_coupling_size_MHz": 2.55, "highest_NQR_line_MHz": 1.28}, "Ce": {"Vzz_1e21_V_per_m2": null}, "In": {"Vzz_1e21_V_per_m2": -5.35, "asymmetry": 0.14, "Vzz_axis": "towards a neighbouring S", "isotope": "115In", "quadrupole_coupling_size_MHz": 100.0, "highest_NQR_line_MHz": 16.6}, "S1": {"Vzz_1e21_V_per_m2": 6.19, "asymmetry": 0.14, "isotope": "33S", "quadrupole_coupling_size_MHz": 10.4, "highest_NQR_line_MHz": 5.21}, "S2": {"Vzz_1e21_V_per_m2": 5.12, "asymmetry": 0.16, "isotope": "33S", "quadrupole_coupling_size_MHz": 8.59, "highest_NQR_line_MHz": 4.31}}}, "ground_state": {"method": "r²SCAN+rVV10", "program": "dft", "energy_above_hull_meV_per_atom": 72, "magnetic_order": "ferromagnetic", "kind_of_order_is_decided_in_this_method": false}, "notes_on_the_results": {"notes": ["In 10²¹ V/m², Vzz comes out as +6.11 (asymmetry 0.20) at Ce. That isn't given as a value, since the f shell may be partly filled, and this calculation can't be relied on for which of its orbitals are filled.", "By Löwdin's projections, In's p orbital along the axis of Vzz holds 0.54 electrons, and the two across it 0.51 each on average. These counts move charge from anions to cations, so they compare only between sites with like neighbours, and to about 0.03 electron. In our tests an imbalance of under 0.2 electron followed the gradient poorly.", "At K, S1 and S2, a coarser mesh of k-points may change the gradient by up to a quarter, or by 0.04 × 10²¹ V/m² where it is small.", "The remaining notes are on the crystal's structure and ground state.", "The magnetic order is undecided, since the lowest states are too close to rank with confidence.", "The ground state's Fermi level lies less than 0.1 eV above a gap of about 1.3 eV, with 1 electron between them for every 11 atoms, and less than 0.1 eV below a gap of about 0.6 eV, with 1 hole between them for every 11 atoms."]}, "run_times": {"this_property": ["r²SCAN+rVV10 single point with electric field gradients, 2 runs (11 atoms, spin-polarised): 1.9 min (294 k-points) and 4.4 min (648 k-points) on 16 vCPUs (Intel Xeon).", "r²SCAN+rVV10 single point (11 atoms, 336 k-points, spin-polarised): 2.0 min on 16 vCPUs (Intel Xeon).", "Together these used 2.2 vCPU-hours."]}}